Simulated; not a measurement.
{"formula": "Sr2Pd2Cu", "space_group": "Immm", "property": "relaxed structure and formation energy", "method": {"name": "r²SCAN", "program": "dft", "known_error": "On alloys and other crystals with few anions or none in our tests, it missed measured formation enthalpies by 0.05 eV per atom and volumes by 1.5% on average. Its competing phases and elements may have used any of our builds. Put on one zero, their energies agreed within 0.13 meV per atom in nine of ten, but about one magnetic run in fifty ended in another state."}, "notes": ["A learned potential took the relaxation's first steps, and DFT finished it. No distortion of lower symmetry was looked for, except any that an order of spins or orbitals brings, so the crystal may be unstable against one.", "The hull is built from a list of measured and predicted phases of these elements, in the same method. Most of those were relaxed by a learned potential and then loosely by DFT, which in a few left the potential's cell as it was.", "In our tests the cohesive energies of 22 transition metals missed by 0.4 eV per atom on average, and a compound carries its elements' errors in proportion.", "The states at the Fermi level are averaged over about 0.1 eV.", "The formation energy is relative to fcc Sr (ferromagnetic in r²SCAN, unlike the real metal; the moments lower that metal by about 8 meV per Sr atom), fcc Pd (ferromagnetic in r²SCAN, unlike the real metal; the moments lower that metal by about 10 meV per Pd atom) and fcc Cu.", "Our list of phases has no other structure of this formula, so none was compared."], "values": {"formation_energy_eV_per_atom": -0.484, "energy_above_hull_meV_per_atom": 0, "cohesive_energy_eV_per_atom": 3.62, "band_gap_eV": 0.0, "states_at_fermi_level_per_eV_per_atom": 0.31, "unenhanced_sommerfeld_coefficient_mJ_per_K2_per_mol_of_atoms": 0.73, "density_g_per_cm3": 6.48, "volume_Å3_per_atom": 23.13, "magnetic_order": "none", "dimensions_of_bonding": 3, "is_polar": false, "nearest_neighbours_Å": {"Pd–Cu": 2.62, "Sr–Pd": 3.12}, "neighbours": {"Sr": "6 Pd (2 at 3.12 and 4 at 3.19 Å), 4 Cu (2 at 3.37 and 2 at 3.56 Å) and 5 Sr (1 at 3.57 and 4 at 3.75 Å)", "Pd": "2 Cu at 2.62 Å, 2 Pd at 2.81 and 2.90 Å and 6 Sr (2 at 3.12 and 4 at 3.19 Å)", "Cu": "4 Pd at 2.62 Å and 8 Sr (4 at 3.37 and 4 at 3.56 Å) [icosahedron]"}, "lowest_mixture_of_other_formulas": [{"formula": "SrPd", "space_group": "Cmcm", "share_of_atoms": 0.714, "formation_energy_eV_per_atom": -0.606, "structure_is_from": "the Materials Project"}, {"formula": "SrCu13", "space_group": "Fm-3c", "share_of_atoms": 0.2, "formation_energy_eV_per_atom": -0.031, "structure_is_by_analogy": true}, {"formula": "Sr2Pd3Cu", "space_group": "R-3m", "share_of_atoms": 0.086, "formation_energy_eV_per_atom": -0.538, "structure_is_by_analogy": true}], "energy_above_that_mixture_meV_per_atom": 0}, "structure": {"cell": {"a": 4.425, "b": 5.714, "c": 9.147}, "sites": [["Sr", "4i", 0, 0, 0.3049], ["Pd", "4g", 0, 0.2462, 0], ["Cu", "2b", 0, 0.5, 0.5]], "relaxed_in": "r²SCAN", "before_relaxation": {"source": "a calculated one from the Alexandria database", "space_group": "Immm", "cell": {"a": 4.443, "b": 5.811, "c": 9.234}, "sites": [["Sr", "4i", 0, 0, 0.3038], ["Pd", "4g", 0, 0.2485, 0], ["Cu", "2b", 0, 0.5, 0.5]]}}, "notes_on_the_results": {"notes": ["The relaxed crystal is itself among the listed phases, one from Alexandria.", "No lower state came from starting with parallel spins."]}, "run_times": {"relaxation_and_ground_state": ["The learned potential PET-MAD, first guess at the structure, which DFT may not use (5 atoms): 10 s on 4 vCPUs (Intel Xeon).", "r²SCAN single point, 5 runs (5 atoms): from 4 s (96 k-points, spin-polarised) to 8 s (256 k-points, spin-polarised, light settings) on 4 vCPUs, summing to 32 s.", "r²SCAN relaxation (5 atoms, 320 k-points, 5 steps): 10 s on 4 vCPUs (AMD EPYC 9R45).", "r²SCAN single point with band energies (5 atoms, 432 k-points, bands at 322 k-points): 16 s on 4 vCPUs (Intel Xeon 6975P-C).", "Together these used 4.5 vCPU-minutes."]}}